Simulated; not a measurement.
{"formula": "Ag6W3O8(TeO3)4", "space_group": "C2/c", "property": "electric field gradients and quadrupole couplings", "method": {"name": "r²SCAN", "program": "dft", "known_error": "In our tests on 74 crystals, 83 quadrupole couplings of various elements lay typically 10% from the measured ones, and within 25% four times in five, though small ones can be far off."}, "notes": ["The gradients are for atoms at rest. Vzz is the tensor's principal value of largest size. A coupling is the size of eQVzz/h, for the isotope's tabulated quadrupole moment Q (Stone, IAEA, INDC(NDS)-0833, 2021). A site's number counts its element's sites in the structure's order.", "Spin–orbit coupling is left out, which can move the gradients at and beside W and Te. In our tests it moved some heavy elements' by next to nothing, and Bi's in Bi₂Se₃ by over half.", "We haven't compared a gradient at W1 and W2 with measurement, so the known error doesn't cover it.", "The remaining notes are on the crystal's structure and ground state.", "r²SCAN puts Cu's and Ag's filled d levels too high, so such a compound's gap is typically 0.8 to 1.5 eV too narrow, and can close.", "With spin–orbit coupling a gap in r²SCAN is usually too narrow, so it needn't be nearer the real one than the gap without."], "caution": "Some of these results are doubtful; see the notes after them.", "values": {"sites": {"Ag1": {"Vzz_1e21_V_per_m2": -12.2, "asymmetry": 0.36}, "Ag2": {"Vzz_1e21_V_per_m2": 5.58, "asymmetry": 0.85}, "Ag3": {"Vzz_1e21_V_per_m2": -9.87, "asymmetry": 0.89}, "W1": {"Vzz_1e21_V_per_m2": 13.4, "asymmetry": 0.65}, "W2": {"Vzz_1e21_V_per_m2": 22.6, "asymmetry": 0.38}, "Te1": {"Vzz_1e21_V_per_m2": -48.8, "asymmetry": 0.48}, "Te2": {"Vzz_1e21_V_per_m2": -45.8, "asymmetry": 0.06}, "O1": {"Vzz_1e21_V_per_m2": 10.2, "asymmetry": 0.67, "Vzz_axis": "towards a neighbouring Te", "isotope": "17O", "quadrupole_coupling_size_MHz": 6.29, "highest_NQR_line_MHz": 1.76}, "O2": {"Vzz_1e21_V_per_m2": 2.97, "asymmetry": 0.47, "Vzz_axis": "at 85° to its shortest bond (to W)", "isotope": "17O", "quadrupole_coupling_size_MHz": 1.84, "highest_NQR_line_MHz": 0.531}, "O3": {"Vzz_1e21_V_per_m2": 10.5, "asymmetry": 0.24, "Vzz_axis": "towards a neighbouring Te", "isotope": "17O", "quadrupole_coupling_size_MHz": 6.49, "highest_NQR_line_MHz": 1.93}, "O4": {"Vzz_1e21_V_per_m2": 11.2, "asymmetry": 0.38, "Vzz_axis": "towards a neighbouring Te", "isotope": "17O", "quadrupole_coupling_size_MHz": 6.91, "highest_NQR_line_MHz": 2.02}, "O5": {"Vzz_1e21_V_per_m2": 1.12, "asymmetry": 0.61, "Vzz_axis": "at 80° to its shortest bond (to W)", "isotope": "17O", "quadrupole_coupling_size_MHz": 0.692, "highest_NQR_line_MHz": 0.195}, "O6": {"Vzz_1e21_V_per_m2": -1.4, "asymmetry": 0.96, "Vzz_axis": "at 56° to its shortest bond (to W)", "isotope": "17O", "quadrupole_coupling_size_MHz": 0.865, "highest_NQR_line_MHz": 0.23}, "O7": {"Vzz_1e21_V_per_m2": 2.5, "asymmetry": 0.15, "Vzz_axis": "at 46° to its shortest bond (to W)", "isotope": "17O", "quadrupole_coupling_size_MHz": 1.55, "highest_NQR_line_MHz": 0.461}, "O8": {"Vzz_1e21_V_per_m2": 8.72, "asymmetry": 0.69, "Vzz_axis": "towards a neighbouring Te", "isotope": "17O", "quadrupole_coupling_size_MHz": 5.4, "highest_NQR_line_MHz": 1.5}, "O9": {"Vzz_1e21_V_per_m2": 9.82, "asymmetry": 0.68, "Vzz_axis": "towards a neighbouring Te", "isotope": "17O", "quadrupole_coupling_size_MHz": 6.08, "highest_NQR_line_MHz": 1.69}, "O10": {"Vzz_1e21_V_per_m2": 9.72, "asymmetry": 0.25, "Vzz_axis": "towards a neighbouring Te", "isotope": "17O", "quadrupole_coupling_size_MHz": 6.01, "highest_NQR_line_MHz": 1.78}}}, "structure": {"cell": {"a": 29.822, "b": 6.733, "c": 9.532, "beta": 91.77}, "sites": [["Ag", "8f", 0.0289, 0.1014, 0.4054], ["Ag", "8f", 0.1062, 0.15, 0.7025], ["Ag", "8f", 0.1846, 0.1819, 0.9814], ["W", "4e", 0, 0.5645, 0.25], ["W", "8f", 0.1648, 0.3074, 0.344], ["Te", "8f", 0.08, 0.3584, 0.037], ["Te", "8f", 0.2293, 0.3687, 0.6455], ["O", "8f", 0.0296, 0.3053, 0.1482], ["O", "8f", 0.0329, 0.2726, 0.6518], ["O", "8f", 0.0463, 0.4968, 0.8893], ["O", "8f", 0.0828, 0.1156, 0.9465], ["O", "8f", 0.1248, 0.1861, 0.2304], ["O", "8f", 0.1473, 0.4392, 0.8369], ["O", "8f", 0.1499, 0.2374, 0.5163], ["O", "8f", 0.2075, 0.367, 0.1743], ["O", "8f", 0.2091, 0.0567, 0.336], ["O", "8f", 0.2278, 0.4119, 0.4474]], "relaxed_in": "r²SCAN", "starting_structure": "a measured one from the Crystallography Open Database"}, "ground_state": {"method": "r²SCAN", "program": "dft", "energy_above_hull_meV_per_atom": 10, "magnetic_order": "none"}, "notes_on_the_results": {"notes": ["By Löwdin's projections, O1's p orbital along the axis of Vzz holds 1.49 electrons, and the two across it 1.78 each on average; O3's p orbital along the axis of Vzz holds 1.48 electrons, and the two across it 1.77 each on average; O4's p orbital along the axis of Vzz holds 1.47 electrons, and the two across it 1.79 each on average. These counts move charge from anions to cations, so they compare only between sites with like neighbours, and to about 0.03 electron. In our tests such counts followed large changes of a gradient, but not always those of about 10%.", "Where the asymmetry is near 1, Vzz's sign and axis say little.", "The remaining notes are on the crystal's structure and ground state.", "The ground state's band edges weren't searched for again with spin–orbit coupling, so its gap with that may be too wide."]}, "run_times": {"this_property": ["r²SCAN single point with electric field gradients (66 atoms, 48 k-points): 64 s on 16 vCPUs (AMD EPYC).", "r²SCAN single point (66 atoms, 48 k-points): 76 s on 16 vCPUs (AMD EPYC).", "Together these used 37 vCPU-minutes."]}}